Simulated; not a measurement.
{"fragment": "CHCHCCHCHCHCC", "formula": "C8H5", "face": "Rh(100)", "about": "Part of a network of reactions for the thermal atomic layer deposition of Rh on itself. The slab was cut from the crystal at rev-vdW-DF2's lattice (a = 3.811 Å), and is 7.6 Å thick, with its lowest 60% of atoms held. In rev-vdW-DF2 its surface energy is 14% above that of the lowest face that was tried, (111). In rev-vdW-DF2's tests of this slab with Cl, CO and an adatom, a finer k-mesh than the energies' moved an energy of adsorption by up to 0.01 eV (0.6%), a wider cell (where the site was the same) by 0.007 eV (0.4%), and more held layers by 0.02 eV (1.1%), where the percentages are of those energies' mean size.", "method": "Plane-wave PAW DFT. rev-vdW-DF2 made the structures and vibrations, from starts that learned potentials proposed, and r²SCAN+rVV10, optB88-vdW and RPBE are single points on those structures. optB88-vdW is close kin to rev-vdW-DF2, so their agreement shows little, and RPBE has no dispersion, so it binds large fragments too weakly. A star marks what is adsorbed. Each fragment is alone in its cell on a clean face, where a film that grows is crowded and rough. Energies are electronic, with no zero-point energy unless they say so. The slab is Rh80, with its lowest 48 atoms held, in a cell of 1.16 nm² by 22.5 Å, with a dipole correction. Its k-mesh is 2×2 shifted for structures and 3×3 for energies, which are extrapolated from a Gaussian smearing of 0.2 eV. Each energy had a search for lower electronic states. rev-vdW-DF2's also tested for a magnet, and the other methods have spin only where it found one. Free molecules and solids were relaxed in rev-vdW-DF2 too, in cells and meshes of their own, and each method has one cutoff for them and the slab. Atoms count as bonded within 1.22 times the sum of their covalent radii plus 0.1 Å, and hollows of different stacking aren't told apart. Wavenumbers are with the slab held still, so by the reduced mass the stretch of a bond to one of its atoms is too low, by up to about half where that atom is much the lighter.", "search": "The learned potential PET-MAD relaxed 112 starts, which were made by docking it at random sites. It then tried 96 changes to the lowest. Another learned potential relaxed 144 more starts. DFT relaxed 2 of the proposed structures.", "known_errors": ["Against 9 binding energies of H, O and small molecules on Ru, Rh and Ir, derived from measurements, the mean absolute error was 0.33 eV (29% of the mean size) in rev-vdW-DF2, 0.49 (43%) in r²SCAN+rVV10, 0.33 (29%) in optB88-vdW and 0.29 (25%) in RPBE. In rev-vdW-DF2, all of them were too strong. RPBE's error is mostly that of NH₃ and two alkanes, which it binds too weakly or not at all. In rev-vdW-DF2, 7 differences between them of over 0.2 eV (0.61 on average) were 25% off, and 100% had the right sign. So rev-vdW-DF2 missed our pass mark (0.2 eV and 25%, with differences under 50% off and 85% right in sign). Trends between faces are barely tested. No measured case had a halogen, a precursor or a large ligand, or was on Mo or a compound.", "A random 75 early fragments were searched again, about three times as hard and from another seed. In rev-vdW-DF2 that found a state over 0.1 eV lower (3% of a mean formation energy) in 6 of them, by at most 0.8 eV. The larger ones among them had had about 50 to 65 starts on PET-MAD, where later ones have 112."], "first_starts_that_became_something_else_on_PET-MAD": {"CHCCCHCHCHCC* + H*": 8, "CCHCCHCHCHCC* + H*": 4, "cyclo[C(CHCH)CCCHCHCH]*": 2, "cyclo[CCCHCHCCHCHCH]*": 2, "others": 8}, "formation_energy_eV": {"reaction": "8 CH4(g) → CHCHCCHCHCHCC* + 13.5 H2(g)", "rev-vdW-DF2": 6.78, "r²SCAN+rVV10": 7.45, "optB88-vdW": 6.99, "RPBE": 9.8, "range": "3.02 eV, 39% of their mean size (0.67 eV without RPBE)", "signs": "agree"}, "in_rev-vdW-DF2": {"bonded": "C to 4 Rh; C to 2 Rh (×3); C to 1 Rh (×4)", "bonds_to_the_slab_Å": {"C1–Rh(s)": [1.96, 1.97, 2.45, 2.48], "C2–Rh(s)": [2.02, 2.11], "C3–Rh(s)": [2.17], "C5–Rh(s)": [2.23], "C7–Rh(s)": [2.22], "C9–Rh(s)": [2.05, 2.06], "C10–Rh(s)": [2.29], "C12–Rh(s)": [2.0, 2.12]}, "own_bonds_Å": {"C1–C2": 1.39, "C2–C3": 1.43, "C3–C5": 1.46, "C5–C7": 1.45, "C7–C9": 1.44, "C9–C10": 1.45, "C10–C12": 1.42}, "bader_charge_e": -0.88, "bader_charges_e": {"C1": -0.27, "C2": -0.23, "C3": -0.04, "C5": -0.06, "C7": -0.07, "C9": -0.17, "C10": -0.06, "C12": -0.22}, "work_function_eV": {"clean": 5.37, "with_it": 4.64}, "d_band_centre_of_the_bonded_atoms_when_clean_eV": -1.69, "largest_move_of_a_slab_atom_Å": 0.33, "wavenumbers_cm-1": "125 187 264 297 323 346 359 393 422 439 469 477 510 538 575 584 723 738 792 813 855 875 906 969 1021 1105 1146 1179 1198 1271 1348 1355 1387 1432 2970 2997 3009 3031 3044", "poses_and_their_eV_above_it_on_the_structures_mesh": [["C to 4 Rh; C to 2 Rh (×3); C to 1 Rh (×4)", 0.0], ["C to 4 Rh; C to 2 Rh (×4); C to 1 Rh (×3)", 0.38]], "structure_Å": "C1 0.00 0.00 1.11; C2 -1.31 0.01 1.57; C3 -2.23 -0.94 2.10; H4 -1.86 -1.77 2.71; C5 -3.66 -0.66 2.12; H6 -4.26 -1.35 2.73; C7 -4.11 0.71 2.09; H8 -5.02 0.93 2.68; C9 -3.33 1.83 1.64; C10 -3.65 3.18 2.06; H11 -4.35 3.28 2.91; C12 -2.94 4.31 1.61; H13 -2.93 5.22 2.23; Rh(s) -1.72 -1.38 0.04; Rh(s) -1.80 1.51 0.30; Rh(s) 1.03 -1.33 0.09; Rh(s) 0.95 1.40 0.11; Rh(s) -4.38 -1.28 0.11; Rh(s) -4.52 1.41 0.02; Rh(s) -4.45 4.14 0.14; Rh(s) -1.68 4.14 0.06"}, "run_times": ["a search for a fragment's poses with the learned potential PET-MAD (93 atoms): 1,097 s on 16 vCPUs (Intel Xeon).", "relaxations with a learned potential, and not DFT (93 atoms): 19 s on one shared H100.", "rev-vdW-DF2 relaxation of a slab, 3 runs (80 to 93 atoms): 67 to 222 s each on 16 vCPUs (AMD EPYC, Intel Xeon).", "rev-vdW-DF2 single point on a slab, with a search for lower electronic states, 3 runs (80 to 93 atoms): 26 to 531 s each on 16 vCPUs (AMD EPYC).", "r²SCAN+rVV10 single point on a slab, with a search for lower electronic states, 2 runs (80 to 93 atoms): 143 to 309 s each on 16 vCPUs (AMD EPYC, Intel Xeon).", "optB88-vdW single point on a slab, with a search for lower electronic states, 2 runs (80 to 93 atoms): 53 to 98 s each on 16 vCPUs (AMD EPYC, Intel Xeon).", "RPBE single point on a slab, with a search for lower electronic states, 2 runs (80 to 93 atoms): 41 to 50 s each on 16 vCPUs (AMD EPYC, Intel Xeon).", "rev-vdW-DF2 force constants of an adsorbate by finite differences in the DFT code, 3 runs (93 atoms): 472 to 2,028 s each on 16 vCPUs (AMD EPYC, Intel Xeon)."]}